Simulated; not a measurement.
{"material": "amorphous SiO₂/largely crystalline HfO₂ with an oxide layer of 50% Mg and 50% Rb", "family": "dipole layers between amorphous silica and largely crystalline hafnia", "design": {"dopant": "Rb", "codopant": "Mg", "share": 50}, "added_cations_1e14_per_cm2": {"Mg": 3.63, "Rb": 3.63}, "method": "Learned potentials made this structure. NEP89 quenched the two films, and PET-MAD relaxed them, and then, with every mass set to 25 u, melted the middle of the stack at 5000 K, held it at 3200 K for 4.5 ps, cooled it to 1400 K in 9 ps and then to 100 K, and relaxed it. r²SCAN at 500 eV (PAW, Γ point, dipole correction) then relaxed it for up to 12 steps, towards 0.12 eV/Å. Atoms tagged 0 stayed where the potentials put them, and those tagged 2 moved as one body. The undoped stacks' and crystalline oxides' values were calculated beforehand in the DFT code, with the same PAW files. A threshold shift is the vacuum step of a blank, which is the same stack with a layer of HfO₂, less this stack's.", "check_against_measurements": "This method missed its check: for six elements, differences between mean shifts were 0.32 V off, where 0.25 was allowed and predicting no change gives 0.44. That supports a large change's direction, and not its size. The other quantities are unchecked. No measured shift was compared for Rb.", "limits": "There is no silicon channel, gate metal or fixed charge, and the layer was put at the interface by hand. The potentials have no explicit long-range electrostatics. PET-MAD's energies favour large dipoles more than r²SCAN's do, so it probably exaggerates differences between layers. The slab's free faces can set its gap. The melt's height is fixed by an assumed volume for each oxide, which the added thickness mostly repeats.", "note": "This is one small glass. Its step scatters from glass to glass by 0.6 to 1.2 V, depending on the layer, so only the mean of many is a prediction. A state's shares are as the DFT code divides it among the atoms, and another division would give other shares.", "zero_of_the_shifts": "The blank only adds HfO₂ to HfO₂, which should shift nothing, yet its vacuum step lies 0.26 ± 0.05 V from that of the stack with no layer, for an unknown cause. So the zero of these shifts is unsure by about that much, and those from the blank were mostly more negative than the measured ones.", "threshold_shift_of_all_cells_V": {"mean": -1.329, "standard_error": 0.092, "cells": 126, "mean_from_the_stack_with_no_layer": -1.071}, "r2SCAN": {"vacuum_step_hafnia_less_silica_eV": -0.183, "slab_gap_eV": 3.841, "highest_filled_state_shares": {"O": 0.94, "Si": 0.0, "Hf": 0.05, "Mg": 0.0, "Rb": 0.01}, "lowest_empty_state_shares": {"O": 0.62, "Si": 0.18, "Hf": 0.03, "Mg": 0.08, "Rb": 0.09}, "threshold_shift_V": -1.658, "largest_force_left_eV_per_angstrom": 0.179, "dopants": {"Mg": {"effective_coordination_number": 3.72, "oxygen_bond_angstrom": 1.994, "share_of_its_oxygens_on_Si": 0.55, "share_of_its_oxygens_on_Hf": 0.45}, "Rb": {"effective_coordination_number": 6.23, "oxygen_bond_angstrom": 3.016, "share_of_its_oxygens_on_Si": 0.41, "share_of_its_oxygens_on_Hf": 0.68}}, "Si_O_Si_bridges": 44, "oxygens_on_one_Si": 8, "O_O_bonds": 0}, "structure_from_the_learned_potentials": {"cell_angstrom": [10.5, 10.5, 29.0], "elements": "O Si O Si O O Si Si O Si O Si O O O O Si O O O O Si Si O O O Si O O O O O Si O O O O Si O O O O Si O O Si Si Si O O O Si O O Si O O O O O O Si Si O O O O O Si Si Si Si O Hf O O Hf O O O Hf Hf O O O Hf O Hf O Hf O O Hf O O O O Hf O O O O O Hf Hf O O Hf Hf O O Hf Hf O Hf O O Hf O O O O O O O O Hf O Hf O Hf O O O O O O Hf O O O Hf Hf Hf Mg O O Rb Mg Rb O O O Rb Mg Mg Rb O", "tags": "00111000011111000101011110011001010101110110101111110011011000000000001111222222211212111121222212111111212122222222212111122221112212121111211111111111111111", "positions_angstrom": [[10.264, 2.8, 5.496], [2.263, 7.018, 7.04], [2.471, 4.215, 12.968], [6.237, 8.667, 12.15], [3.544, 8.198, 11.003], [3.798, 2.827, 8.285], [10.419, 5.594, 7.536], [8.931, 3.667, 6.004], [3.517, 6.931, 6.037], [3.405, 4.649, 11.712], [4.368, 0.897, 10.078], [3.524, 2.227, 9.758], [6.777, 1.628, 10.152], [4.823, 9.035, 12.983], [2.628, 7.058, 8.621], [5.298, 7.05, 7.861], [6.586, 6.3, 8.453], [6.474, 7.036, 12.001], [7.691, 7.498, 8.518], [8.821, 6.322, 10.64], [1.378, 5.684, 6.857], [1.196, 3.318, 13.558], [3.301, 9.067, 12.362], [9.082, 2.687, 10.038], [0.271, 0.046, 11.057], [4.754, 1.205, 6.344], [3.985, 2.627, 6.681], [6.185, 9.538, 10.772], [0.911, 2.114, 12.474], [5.816, 10.239, 8.314], [1.142, 0.468, 6.126], [2.298, 8.435, 13.48], [9.658, 3.0, 8.566], [2.694, 0.073, 12.124], [2.437, 2.69, 6.132], [10.381, 4.25, 13.803], [10.167, 6.987, 8.312], [6.266, 5.486, 11.422], [2.627, 5.767, 10.847], [7.472, 9.236, 12.998], [7.506, 3.908, 5.218], [1.154, 8.122, 10.414], [5.854, 0.318, 9.83], [3.308, 9.922, 7.436], [3.838, 3.397, 10.806], [5.055, 7.336, 6.274], [0.346, 9.386, 9.867], [9.017, 7.337, 9.45], [6.073, 5.636, 9.842], [8.25, 1.659, 12.342], [9.303, 8.924, 9.852], [0.703, 7.862, 13.593], [1.452, 8.335, 6.532], [1.031, 9.946, 8.532], [2.488, 7.239, 10.202], [2.019, 1.746, 10.127], [5.306, 8.948, 6.05], [10.087, 9.086, 13.664], [4.865, 5.158, 12.252], [5.923, 6.235, 5.408], [10.247, 4.506, 8.718], [1.723, 9.815, 7.111], [6.281, 4.722, 5.98], [6.855, 5.044, 7.469], [4.933, 3.802, 6.052], [8.547, 2.899, 7.387], [9.44, 5.187, 6.314], [0.447, 2.175, 7.981], [0.943, 2.064, 6.411], [4.836, 10.209, 7.008], [1.534, 1.027, 11.481], [7.815, 2.521, 11.074], [4.139, 3.146, 16.536], [9.326, 7.038, 19.599], [0.667, 6.39, 23.718], [0.662, 8.832, 23.78], [9.416, 2.444, 23.357], [2.412, 6.439, 21.76], [4.162, 6.389, 23.717], [2.413, 1.191, 21.776], [2.412, 7.685, 23.349], [8.368, 3.975, 18.715], [4.067, 2.244, 19.279], [9.413, 9.164, 21.967], [5.922, 10.457, 17.959], [5.915, 2.444, 23.357], [4.153, 10.436, 20.227], [5.771, 1.081, 19.582], [0.471, 6.788, 12.484], [4.673, 3.956, 18.352], [5.91, 6.443, 21.759], [0.95, 4.692, 16.42], [0.666, 5.026, 22.242], [2.413, 3.909, 21.96], [7.664, 8.832, 23.782], [0.664, 3.588, 23.776], [1.474, 1.773, 17.968], [9.413, 7.687, 23.35], [9.339, 8.975, 19.012], [2.623, 4.435, 18.286], [7.37, 7.507, 18.771], [0.656, 7.145, 15.063], [9.451, 2.506, 19.208], [1.169, 5.838, 18.163], [4.164, 10.278, 22.258], [0.777, 10.488, 20.175], [9.416, 6.439, 21.763], [2.159, 3.09, 16.742], [7.665, 10.28, 22.26], [5.915, 3.914, 21.962], [7.665, 1.146, 23.735], [2.414, 2.441, 23.358], [0.664, 10.278, 22.258], [9.417, 3.91, 21.958], [7.667, 5.026, 22.239], [0.667, 1.144, 23.734], [4.162, 8.83, 23.778], [9.456, 0.578, 19.471], [4.165, 1.144, 23.733], [6.538, 2.926, 18.815], [4.499, 5.014, 20.099], [4.446, 7.872, 19.689], [7.57, 0.105, 20.099], [5.915, 9.168, 21.97], [7.667, 3.588, 23.772], [5.914, 1.195, 21.776], [5.913, 7.686, 23.349], [0.85, 7.31, 19.714], [7.606, 9.394, 17.822], [5.746, 5.617, 17.772], [4.163, 5.025, 22.241], [2.413, 9.164, 21.967], [7.672, 5.344, 20.084], [9.414, 1.19, 21.777], [2.477, 7.267, 17.719], [7.662, 6.391, 23.713], [2.615, 9.948, 18.268], [2.474, 0.994, 19.526], [10.142, 5.082, 19.343], [8.799, 0.436, 17.54], [4.163, 3.587, 23.774], [9.872, 5.617, 15.541], [2.605, 8.347, 19.38], [5.782, 6.514, 19.676], [9.444, 5.691, 12.383], [8.539, 6.237, 14.184], [7.248, 4.091, 11.625], [4.183, 10.456, 15.885], [9.049, 10.335, 12.404], [3.459, 6.246, 15.183], [9.818, 6.7, 17.386], [8.349, 4.654, 16.772], [1.701, 2.537, 14.867], [0.509, 9.504, 16.561], [7.375, 6.478, 16.988], [8.342, 8.18, 14.362], [7.245, 2.933, 14.735], [7.535, 8.302, 16.144]]}, "structure_after_r2SCAN": {"cell_angstrom": [10.5, 10.5, 29.0], "elements": "O Si O Si O O Si Si O Si O Si O O O O Si O O O O Si Si O O O Si O O O O O Si O O O O Si O O O O Si O O Si Si Si O O O Si O O Si O O O O O O Si Si O O O O O Si Si Si Si O Hf O O Hf O O O Hf Hf O O O Hf O Hf O Hf O O Hf O O O O Hf O O O O O Hf Hf O O Hf Hf O O Hf Hf O Hf O O Hf O O O O O O O O Hf O Hf O Hf O O O O O O Hf O O O Hf Hf Hf Mg O O Rb Mg Rb O O O Rb Mg Mg Rb O", "tags": "00111000011111000101011110011001010101110110101111110011011000000000001111222222211212111121222212111111212122222222212111122221112212121111211111111111111111", "positions_angstrom": [[10.264, 2.8, 5.496], [2.263, 7.018, 7.04], [2.673, 4.104, 12.87], [6.477, 8.689, 12.1], [3.654, 8.178, 10.958], [3.798, 2.827, 8.285], [10.419, 5.594, 7.536], [8.931, 3.667, 6.004], [3.517, 6.931, 6.037], [3.574, 4.655, 11.667], [4.439, 0.897, 10.075], [3.636, 2.259, 9.779], [6.83, 1.649, 10.154], [5.053, 9.05, 12.906], [2.628, 7.058, 8.621], [5.298, 7.05, 7.861], [6.586, 6.3, 8.453], [6.66, 7.054, 11.986], [7.691, 7.498, 8.518], [8.957, 6.393, 10.673], [1.378, 5.684, 6.857], [1.475, 3.235, 13.579], [3.519, 9.064, 12.32], [9.125, 2.672, 10.035], [0.396, 0.077, 11.007], [4.754, 1.205, 6.344], [3.985, 2.627, 6.681], [6.344, 9.545, 10.718], [1.068, 1.956, 12.621], [5.816, 10.239, 8.314], [1.142, 0.468, 6.126], [2.606, 8.453, 13.511], [9.658, 3.0, 8.566], [2.86, 0.034, 12.051], [2.437, 2.69, 6.132], [10.665, 4.164, 13.781], [10.167, 6.987, 8.312], [6.392, 5.508, 11.425], [2.729, 5.746, 10.819], [7.727, 9.253, 12.921], [7.506, 3.908, 5.218], [1.203, 8.093, 10.472], [5.932, 0.333, 9.823], [3.308, 9.922, 7.436], [4.104, 3.451, 10.74], [5.055, 7.336, 6.274], [0.41, 9.368, 9.886], [9.036, 7.372, 9.439], [6.134, 5.664, 9.854], [8.344, 1.685, 12.339], [9.36, 8.943, 9.844], [1.001, 7.981, 13.675], [1.452, 8.335, 6.532], [1.031, 9.946, 8.532], [2.556, 7.228, 10.21], [2.127, 1.86, 10.216], [5.306, 8.948, 6.05], [10.428, 9.212, 13.438], [4.979, 5.252, 12.244], [5.923, 6.235, 5.408], [10.247, 4.506, 8.718], [1.723, 9.815, 7.111], [6.281, 4.722, 5.98], [6.855, 5.044, 7.469], [4.933, 3.802, 6.052], [8.547, 2.899, 7.387], [9.44, 5.187, 6.314], [0.447, 2.175, 7.981], [0.943, 2.064, 6.411], [4.836, 10.209, 7.008], [1.673, 0.996, 11.496], [7.869, 2.541, 11.092], [4.922, 3.525, 16.245], [10.144, 7.384, 19.38], [1.578, 6.707, 23.407], [1.572, 9.149, 23.469], [10.327, 2.761, 23.046], [3.323, 6.756, 21.448], [5.073, 6.706, 23.405], [3.324, 1.509, 21.464], [3.323, 8.002, 23.037], [9.386, 4.412, 18.45], [4.972, 2.662, 19.021], [10.324, 9.481, 21.655], [6.851, 11.003, 17.63], [6.826, 2.761, 23.046], [5.097, 10.821, 19.9], [6.704, 1.545, 19.305], [0.798, 6.69, 12.781], [5.57, 4.345, 18.053], [6.821, 6.76, 21.448], [1.731, 5.066, 16.102], [1.576, 5.343, 21.93], [3.324, 4.227, 21.649], [8.575, 9.149, 23.47], [1.575, 3.905, 23.465], [2.287, 2.292, 17.883], [10.324, 8.005, 23.039], [10.243, 9.304, 18.686], [3.504, 4.918, 17.936], [8.145, 8.007, 18.706], [0.784, 7.546, 15.223], [10.232, 2.816, 18.983], [1.983, 6.194, 17.863], [5.074, 10.595, 21.946], [1.746, 10.739, 19.85], [10.327, 6.757, 21.452], [2.955, 3.463, 16.524], [8.576, 10.597, 21.949], [6.826, 4.231, 21.651], [8.576, 1.463, 23.423], [3.325, 2.758, 23.047], [1.574, 10.595, 21.947], [10.328, 4.227, 21.647], [8.578, 5.343, 21.928], [1.578, 1.462, 23.423], [5.072, 9.147, 23.467], [10.41, 0.893, 19.162], [5.076, 1.461, 23.422], [7.436, 3.369, 18.505], [5.384, 5.344, 19.806], [5.141, 8.196, 19.35], [8.483, 0.441, 19.761], [6.826, 9.485, 21.659], [8.578, 3.906, 23.461], [6.825, 1.513, 21.464], [6.824, 8.003, 23.037], [1.669, 7.694, 19.346], [8.451, 9.787, 17.661], [6.56, 6.062, 17.492], [5.074, 5.343, 21.93], [3.323, 9.482, 21.656], [8.572, 5.723, 19.78], [10.325, 1.508, 21.466], [3.213, 7.701, 17.317], [8.573, 6.708, 23.401], [3.494, 10.426, 17.885], [3.42, 1.386, 19.269], [11.234, 5.364, 19.269], [9.711, 0.768, 17.223], [5.074, 3.904, 23.463], [10.407, 5.629, 15.283], [3.339, 8.791, 18.97], [6.567, 6.942, 19.411], [9.645, 5.831, 12.381], [8.875, 6.387, 14.189], [7.328, 4.11, 11.57], [5.168, 10.019, 15.766], [9.243, 10.448, 12.353], [4.446, 6.416, 15.036], [10.167, 6.615, 17.421], [9.126, 4.6, 16.434], [2.104, 2.578, 14.9], [1.426, 10.366, 15.952], [8.194, 6.847, 16.804], [8.794, 8.331, 14.287], [7.811, 2.429, 15.43], [8.094, 8.675, 16.027]]}, "run_times": ["melt and quench of 2 cells with the learned potential PET-MAD, 64 runs (158 atoms): 4,064 to 5,571 s each on 4 vCPUs (AMD EPYC).", "r²SCAN relaxation, 126 runs (158 atoms): 115 to 1,168 s each on 16 vCPUs (AMD EPYC, Intel Xeon).", "HSE06 single point, 4 runs (158 atoms): 514 to 966 s each on 16 vCPUs (AMD EPYC, Intel Xeon)."]}